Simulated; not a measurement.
{"formula": "La2Al4O9", "space_group": "Pbam", "property": "surface energy and band edges", "of": {"face": "(1 1 1)", "termination": "O, with La at 0.64 Å, 2 O at 0.83 Å and Al at 1.33 Å beneath it as cut"}, "method": {"name": "r²SCAN on a slab", "program": "dft"}, "notes": ["The cut isn't flat, but goes round some atoms.", "The cut breaks 11.0 La–O (2.39 to 2.55 Å) and 8.8 Al–O (1.88 to 1.99 Å) bonds per nm², for the two new faces together.", "The slab is bare and stoichiometric. A learned potential (PET-OMat) chose its cut and starting positions, from which r²SCAN relaxed it, with its middle held.", "The remaining notes are on the crystal's structure and ground state.", "The gap in r²SCAN is typically 20 to 30% too narrow, by our tests."], "caution": "Some of these results are doubtful; see the notes after them.", "structure": {"cell": {"a": 7.639, "b": 8.395, "c": 5.666}, "sites": [["La", "4g", 0.1489, 0.325, 0], ["Al", "4e", 0, 0, 0.2588], ["Al", "4h", 0.1425, 0.6612, 0.5], ["O", "2d", 0, 0.5, 0.5], ["O", "4g", 0.1533, 0.0514, 0], ["O", "4h", 0.1479, 0.0727, 0.5], ["O", "8i", 0.103, 0.782, 0.2499]], "relaxed_in": "r²SCAN", "starting_structure": "a calculated one from the Materials Project", "slab": {"atoms": 150, "thickness_A": 20.0, "surface_cell": {"a": 9.51, "b": 10.13, "gamma": 70.5}}}, "values": {"surface_energy_J_per_m2": null, "ionisation_energy_eV": null, "electron_affinity_eV": null}, "ground_state": {"method": "r²SCAN", "program": "dft", "energy_above_hull_meV_per_atom": 115, "magnetic_order": "none"}, "notes_on_the_results": {"notes": ["More than 3.5 Å below the face, neighbouring atoms move 1.3 Å against each other as the slab relaxes, so it may no longer be a piece of this crystal. So its figures are unreliable, and none is given as a value."], "on_the_method": {"known_error": "None applies, since it gives no value."}}, "run_times": {"this_property": ["The learned potential PET-OMat, first guess at the structure, which DFT may not use (30 atoms): 15 s on 4 vCPUs (AMD EPYC).", "The learned potential PET-OMat, screening and relaxations of candidate slabs, 3 runs (at most 128 atoms): from 6.9 min (1 face) to 29 min (13 faces) on 16 vCPUs, summing to 44 min.", "r²SCAN relaxation in a fixed cell (90 atoms, 4 k-points, cell with vacuum, 8 steps): 5 s on one H100 GPU.", "r²SCAN relaxation in a fixed cell, 8 runs (cell with vacuum): from 14 s (60 atoms, 6 k-points, 6 steps) to 2.9 min (150 atoms, 4 k-points, 9 steps) on 16 vCPUs, summing to 7.6 min.", "r²SCAN single point, 7 runs: from 11 s (30 atoms, 36 k-points) to 2.6 min (90 atoms, 6 k-points, cell with vacuum) on 4 vCPUs (Intel Xeon), summing to 7.0 min.", "r²SCAN single point, 8 runs: from 9 s (60 atoms, 24 k-points) to 69 s (150 atoms, 6 k-points, cell with vacuum) on 16 vCPUs, summing to 4.8 min.", "r²SCAN single point with band energies, 4 runs (cell with vacuum): from 83 s (90 atoms, 12 k-points, bands at 22 k-points) to 2.9 min (150 atoms, 6 k-points, bands at 14 k-points) on 16 vCPUs (Intel Xeon), summing to 8.1 min.", "r²SCAN single point with band energies, 2 runs (30 atoms, bands at 1 k-point): 12 s (16 k-points) and 13 s (24 k-points) on 4 vCPUs (Intel Xeon).", "HSE06 single point with band energies (30 atoms, 16 k-points, bands at 3 k-points): 24 s on 16 vCPUs (AMD EPYC).", "HSE06 single point, 2 runs (60 atoms, 6 k-points, cell with vacuum): 1.7 to 1.9 min each on 16 vCPUs (Intel Xeon).", "Together these used 19 vCPU-hours and 5 s of an H100.", "These runs were for 5 cuts of its faces together."]}}